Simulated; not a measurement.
{"formula": "Cu2CdSiTe2Se2", "space_group": "Fmm2", "property": "infrared spectrum", "method": {"name": "r²SCAN+rVV10, from the harmonic vibrations at Γ and the Born charges, with the response to a field in r²SCAN", "program": "dft", "known_error": "In our tests of r²SCAN on 200 measured infrared and Raman lines of 41 crystals, half of the frequencies were within 1.6% and nine in ten within 7%, soft ones worst, but no intensity was compared with a measurement."}, "notes": ["By symmetry, the optical modes are 3A2, seen in Raman spectra alone; and 6A1 + 6B1 + 6B2, seen in both Raman and infrared spectra.", "Only a few kinds of bond are examined in naming a mode's motion, so it may also stretch others.", "The lines are at their harmonic, transverse frequencies. Stability away from Γ wasn't calculated. Intensities are areas, averaged over directions and for a mole of the formula as it's written. A relative one has the largest as 100, and is null where symmetry forbids the line. Brackets give the direction of the field that is absorbed. Only the main shares of the kinetic energy are given.", "The values leave out spin–orbit coupling.", "The remaining notes are on the crystal's structure and ground state.", "r²SCAN+rVV10 puts Cu's and Ag's filled d levels too high, so such a compound's gap is typically 0.6 to 1.1 eV too narrow, and can close."], "caution": "Some of these results are doubtful; see the notes after them.", "structure": {"cell": {"a": 8.347, "b": 8.419, "c": 11.27}, "sites": [["Cu", "8b", 0.25, 0.25, 0], ["Cd", "4a", 0, 0, 0.2271], ["Si", "4a", 0, 0, 0.7296], ["Te", "8c", 0, 0.2308, 0.8715], ["Se", "8d", 0.2215, 0, 0.6047]], "relaxed_in": "r²SCAN+rVV10", "starting_structure": "a calculated one from the Open Quantum Materials Database"}, "values": {"infrared_active_lines": 18, "strongest_line_cm-1": 355, "its_intensity_km_per_mol": 340, "total_intensity_km_per_mol": 1270, "highest_polar_longitudinal_frequency_cm-1": 392, "lines": [{"frequency_cm-1": 41, "symmetry": "B1 (∥ a)", "relative_intensity": 0, "raman_active": true, "kinetic_energy": "Cd 42%, Te 20%, Se 19%"}, {"frequency_cm-1": 41, "symmetry": "B2 (∥ b)", "relative_intensity": 0, "raman_active": true, "kinetic_energy": "Cu 29%, Cd 28%, Te 26%"}, {"frequency_cm-1": 64, "symmetry": "A2", "relative_intensity": null, "raman_active": true, "kinetic_energy": "Cu 67%, Te 26%"}, {"frequency_cm-1": 70, "symmetry": "A1 (∥ c)", "relative_intensity": 1, "raman_active": true, "kinetic_energy": "Cd 55%, Te 26%"}, {"frequency_cm-1": 87, "symmetry": "B2 (∥ b)", "relative_intensity": 0, "raman_active": true, "kinetic_energy": "Te 55%, Cu 36%"}, {"frequency_cm-1": 92, "symmetry": "B1 (∥ a)", "relative_intensity": 2, "raman_active": true, "kinetic_energy": "Cu 49%, Se 39%"}, {"frequency_cm-1": 141, "symmetry": "B1 (∥ a)", "relative_intensity": 33, "raman_active": true, "kinetic_energy": "Se 35%, Cd 33%, Cu 29%"}, {"frequency_cm-1": 141, "symmetry": "A1 (∥ c)", "relative_intensity": 9, "raman_active": true, "kinetic_energy": "Cu 72%, Te 17%"}, {"frequency_cm-1": 143, "symmetry": "B2 (∥ b)", "relative_intensity": 23, "raman_active": true, "kinetic_energy": "Cd 44%, Cu 30%, Te 24%"}, {"frequency_cm-1": 152, "symmetry": "A1 (∥ c)", "relative_intensity": 3, "raman_active": true, "kinetic_energy": "Te 68%, Se 20%"}, {"frequency_cm-1": 154, "symmetry": "A2", "relative_intensity": null, "raman_active": true, "kinetic_energy": "Te 57%, Se 35%"}, {"frequency_cm-1": 169, "symmetry": "B2 (∥ b)", "relative_intensity": 6, "raman_active": true, "kinetic_energy": "Cu 46%, Te 42%"}, {"frequency_cm-1": 174, "symmetry": "B1 (∥ a)", "relative_intensity": 10, "raman_active": true, "kinetic_energy": "Se 62%, Cu 30%", "motion": "stretches Cu–Se"}, {"frequency_cm-1": 175, "symmetry": "A1 (∥ c)", "relative_intensity": 9, "raman_active": true, "kinetic_energy": "Se 51%, Te 36%"}, {"frequency_cm-1": 180, "symmetry": "B1 (∥ a)", "relative_intensity": 3, "raman_active": true, "kinetic_energy": "Cu 56%, Te 40%"}, {"frequency_cm-1": 188, "symmetry": "A2", "relative_intensity": null, "raman_active": true, "kinetic_energy": "Se 58%, Cu 25%, Te 17%", "motion": "stretches Cu–Se"}, {"frequency_cm-1": 189, "symmetry": "B2 (∥ b)", "relative_intensity": 16, "raman_active": true, "kinetic_energy": "Se 54%, Cu 41%", "motion": "stretches Cu–Se"}, {"frequency_cm-1": 189, "symmetry": "A1 (∥ c)", "relative_intensity": 2, "raman_active": true, "kinetic_energy": "Se 79%"}, {"frequency_cm-1": 346, "symmetry": "B2 (∥ b)", "relative_intensity": 62, "raman_active": true, "kinetic_energy": "Si 89%"}, {"frequency_cm-1": 355, "symmetry": "B1 (∥ a)", "relative_intensity": 100, "raman_active": true, "kinetic_energy": "Si 82%, Se 18%", "motion": "stretches Si–Se"}, {"frequency_cm-1": 382, "symmetry": "A1 (∥ c)", "relative_intensity": 91, "raman_active": true, "kinetic_energy": "Si 87%", "motion": "stretches Si–Se"}]}, "ground_state": {"method": "r²SCAN+rVV10", "program": "dft", "energy_above_hull_meV_per_atom": 32, "magnetic_order": "none"}, "notes_on_the_results": {"notes": ["The second strongest line, at 382 cm⁻¹, is 91% as strong as the strongest, so a small error could make them change places.", "The Born charges, as means over directions and each element's atoms, are 0.88 for Cu, 2.39 for Cd, 2.47 for Si, −1.38 for Te and −1.92 for Se. A line's dipole needn't follow from the mean Born charges, since their principal values run from 1.86 to 2.74 for Cd, from −2.02 to −0.68 for Te and from −2.83 to −1.39 for Se."]}, "run_times": {"this_property": ["r²SCAN+rVV10 finite-difference Γ-point phonons with their ground state (8 atoms, 200 k-points): 2.5 min on 16 vCPUs (AMD EPYC).", "r²SCAN DFPT permittivity and Born charges with their ground state (8 atoms, 200 k-points, further k-points of its own for the field's response): 70 s on 16 vCPUs (AMD EPYC).", "Together these used 59 vCPU-minutes."]}}